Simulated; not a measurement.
{"formula": "Ba14Au6N3", "space_group": "P3m1", "property": "Bader charges", "method": {"name": "r²SCAN, with Bader's analysis of the density", "program": "our DFT code", "known_error": "In our tests on over 100 crystals, our DFT code's and VASP's mean charges of an element differed by 0.01 e in the median, and by about 0.3 e at most, in perchlorates, where our DFT code's match a calculation with all the electrons."}, "notes": ["Sites are numbered by element in the order of the structure's list, and are given only where an element's atoms differ by 0.05 e or more.", "A Bader charge is not an oxidation state: in a salt it's usually smaller, and in an alloy it also counts how the atoms share the space.", "Our own script averages the atoms' charges, and gives any maximum of the density on a bond between two like atoms of a non-metal or metalloid to those atoms.", "Electrons between the atoms, as in an electride, count as an atom's unless the density has a maximum there.", "The values leave out spin–orbit coupling."], "structure": {"cell": {"a": 11.559, "c": 7.376}, "sites": [["Ba", "1a", 0, 0, 0], ["Ba", "1b", "1/3", "2/3", 0.4951], ["Ba", "3d", 0.1135, 0.8865, 0.4823], ["Ba", "3d", 0.2186, 0.7814, 0.9735], ["Ba", "3d", 0.5566, 0.4434, 0.6506], ["Ba", "3d", 0.7778, 0.2222, 0.2021], ["Au", "3d", 0.4747, 0.5253, 0.2671], ["Au", "3d", 0.8553, 0.1447, 0.7771], ["N", "1a", 0, 0, 0.3435], ["N", "1b", "1/3", "2/3", 0.8386], ["N", "1c", "2/3", "1/3", 0.4301]], "relaxed_in": "r²SCAN", "starting_structure": "a calculated one from the Alexandria database"}, "values": {"mean_charges_e": {"Ba": 1.1, "Au": -1.61, "N": -1.85}, "charges_of_unlike_sites_e": {"Ba1": 1.12, "Ba2": 1.14, "Ba3": 1.1, "Ba4": 1.14, "Ba5": 1.09, "Ba6": 1.05}, "mean_basin_volumes_Å3": {"Ba": 34.6, "Au": 49.1, "N": 23.0}, "electrons_outside_the_atoms_per_formula_unit": 0.22}, "ground_state": {"method": "r²SCAN", "program": "our DFT code", "energy_above_hull_meV_per_atom": 31, "magnetic_order": "none"}, "notes_on_the_results": {"notes": ["The density has maxima away from the nuclei, whose 0.22 electrons per formula unit belong to no atom.", "The remaining notes are on the crystal's structure and ground state.", "The crystal's relaxation began in space group P3 with 23 atoms in the primitive cell, and ended within 0.03 Å of the higher symmetry of space group P3m1."]}, "run_times": {"this_property": ["Our DFT code, r²SCAN single point with Bader charges (23 atoms, 144 k-points): 39 s on 16 vCPUs (AMD EPYC)."]}}